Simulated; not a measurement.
{"formula": "La2PdGe3", "space_group": "Fmmm", "property": "plasma frequency and Fermi velocity", "method": {"name": "r²SCAN", "program": "The DFT code and BoltzTraP2 26.3.1", "known_error": "In our tests on 28 metals, its plasma frequencies missed the measured ones by 13% in the median and were mostly too high, most of all in the magnets Fe and FeSn, at 1.7 and 2.6 times the measured."}, "notes": ["BoltzTraP2 interpolated the bands from 320 irreducible k-points. The sums over the Fermi surface are at 300 K, without spin–orbit coupling. The plasma frequency is Drude's, unscreened. All electrons are taken to have one mean free path λ, which isn't calculated. Correlations that make electrons heavier are left out."], "structure": {"cell": {"a": 8.597, "b": 8.75, "c": 14.839}, "sites": [["La", "8f", 0.25, 0.25, 0.25], ["La", "8h", 0, 0.2472, 0], ["Pd", "8i", 0, 0, 0.3336], ["Ge", "8i", 0, 0, 0.1677], ["Ge", "16n", 0.2481, 0, 0.4161]], "relaxed_in": "r²SCAN", "starting_structure": "a calculated one from the Alexandria database"}, "values": {"plasma_frequency_eV": 2.55, "rms_fermi_velocity_1e5_m_per_s": 3.11, "resistivity_times_mean_free_path_1e-16_ohm_m2": 25.6, "lowest_plasma_frequency_eV": 2.4, "highest_plasma_frequency_eV": 2.72, "resistivity_times_mean_free_path_along_best_axis_1e-16_ohm_m2": 22.9, "resistivity_times_mean_free_path_along_worst_axis_1e-16_ohm_m2": 30.0}, "ground_state": {"method": "r²SCAN", "program": "dft", "energy_above_hull_meV_per_atom": 0, "magnetic_order": "none"}, "notes_on_the_results": {"notes": ["The plasma frequency is 2.72 eV along c, 2.53 along a and 2.40 along b, with a root mean square of 2.55. On their own k-mesh, these sums have 0.60 states per eV and atom at the Fermi level.", "The resistivity times λ is 22.9 × 10⁻¹⁶ Ω m² along c, 25.0 along a and 30.0 along b, with a harmonic mean of 25.6."]}, "run_times": {"this_property": ["r²SCAN single point with band energies, 5 runs (12 atoms, 192 k-points): from 14 s (bands at 54 k-points) to 78 s (bands at 320 k-points) on 16 vCPUs, summing to 3.5 min.", "BoltzTraP2, band interpolation and Boltzmann transport, 3 runs (12 atoms, 6 bands): from 2 s (152 irreducible k-points) to 3 s (320 irreducible k-points) on 4 vCPUs (Intel Xeon), summing to 8 s.", "Together these used 56 vCPU-minutes."]}}